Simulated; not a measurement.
{"formula": "Sr4AgAu3", "space_group": "Pmm2", "property": "Bader charges", "method": {"name": "r²SCAN, with Bader's analysis of the density", "program": "our DFT code", "known_error": "In our tests on over 100 crystals, our DFT code's and VASP's mean charges of an element differed by 0.01 e in the median, and by about 0.3 e at most, in perchlorates, where our DFT code's match a calculation with all the electrons."}, "notes": ["Sites are numbered by element in the order of the structure's list, and are given only where an element's atoms differ by 0.05 e or more.", "A Bader charge is not an oxidation state: in a salt it's usually smaller, and in an alloy it also counts how the atoms share the space.", "Our own script averages the atoms' charges, and gives any maximum of the density on a bond between two like atoms of a non-metal or metalloid to those atoms.", "Electrons between the atoms, as in an electride, count as an atom's unless the density has a maximum there.", "The values leave out spin–orbit coupling."], "structure": {"cell": {"a": 4.347, "b": 4.716, "c": 11.689}, "sites": [["Sr", "1a", 0, 0, 0], ["Sr", "1b", 0, 0.5, 0.2729], ["Sr", "1c", 0.5, 0, 0.4914], ["Sr", "1d", 0.5, 0.5, 0.7741], ["Ag", "1a", 0, 0, 0.705], ["Au", "1b", 0, 0.5, 0.5601], ["Au", "1c", 0.5, 0, 0.2117], ["Au", "1d", 0.5, 0.5, 0.0575]], "relaxed_in": "r²SCAN", "starting_structure": "a calculated one from the Alexandria database"}, "values": {"mean_charges_e": {"Sr": 1.34, "Ag": -1.12, "Au": -1.41}, "charges_of_unlike_sites_e": {"Au1": -1.48, "Au2": -1.38, "Au3": -1.37}, "mean_basin_volumes_Å3": {"Sr": 21.6, "Ag": 36.8, "Au": 38.8}}, "ground_state": {"method": "r²SCAN", "program": "our DFT code", "energy_above_hull_meV_per_atom": 2, "magnetic_order": "none"}, "run_times": {"this_property": ["Our DFT code, r²SCAN single point with Bader charges (8 atoms, 378 k-points): 34 s on 4 vCPUs (AMD EPYC)."]}}